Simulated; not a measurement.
{"material": "amorphous SiO₂/largely crystalline HfO₂ with an oxide layer of 50% Ge and 50% Pm", "family": "dipole layers between amorphous silica and largely crystalline hafnia", "design": {"dopant": "Pm", "codopant": "Ge", "share": 50}, "added_cations_1e14_per_cm2": {"Ge": 3.63, "Pm": 3.63}, "method": "Learned potentials made this structure. NEP89 quenched the two films, and PET-MAD relaxed them, and then, with every mass set to 25 u, melted the middle of the stack at 5000 K, held it at 3200 K for 4.5 ps, cooled it to 1400 K in 9 ps and then to 100 K, and relaxed it. r²SCAN in our DFT code at 500 eV (PAW, Γ point, dipole correction) then relaxed it for up to 12 steps, towards 0.12 eV/Å. Atoms tagged 0 stayed where the potentials put them, and those tagged 2 moved as one body. The undoped stacks' and crystalline oxides' values were calculated beforehand in our DFT code, with the same PAW files. A threshold shift is the vacuum step of a blank, which is the same stack with a layer of HfO₂, less this stack's. The learned potential is poor for open 4f shells, so it melted La in place of Pm, and only the DFT relaxation tells the two apart. There Pm is trivalent, with its 4f electrons held in the core, so their levels are left out of the gap.", "check_against_measurements": "This method missed its check: for six elements, differences between mean shifts were 0.32 V off, where 0.25 was allowed and predicting no change gives 0.44. That supports a large change's direction, and not its size. The other quantities are unchecked. No measured shift was compared for Ge. No measured shift was compared for Pm.", "limits": "There is no silicon channel, gate metal or fixed charge, and the layer was put at the interface by hand. The potentials have no explicit long-range electrostatics. PET-MAD's energies favour large dipoles more than r²SCAN's do, so it probably exaggerates differences between layers. The slab's free faces can set its gap. The melt's height is fixed by an assumed volume for each oxide, which the added thickness mostly repeats.", "note": "This is one small glass. Its step scatters from glass to glass by 0.6 to 1.2 V, depending on the layer, so only the mean of many is a prediction. A state's shares are as our DFT code divides it among the atoms, and another division would give other shares.", "caution": "Some of these results are doubtful; see the notes after them.", "zero_of_the_shifts": "The blank only adds HfO₂ to HfO₂, which should shift nothing, yet its vacuum step lies 0.26 ± 0.05 V from that of the stack with no layer, for an unknown cause. So the zero of these shifts is unsure by about that much, and those from the blank were mostly more negative than the measured ones. This layer's mean shift is negative from the blank and positive from the stack with no layer, so the calculation doesn't show which way it moves a threshold.", "threshold_shift_of_all_cells_V": {"mean": -0.233, "standard_error": 0.072, "cells": 126, "mean_from_the_stack_with_no_layer": 0.036}, "r2SCAN": {"vacuum_step_hafnia_less_silica_eV": -0.672, "slab_gap_eV": 3.399, "highest_filled_state_shares": {"Si": 0.0, "O": 0.94, "Hf": 0.06, "Ge": 0.0, "Pm": 0.0}, "lowest_empty_state_shares": {"Si": 0.0, "O": 0.41, "Hf": 0.57, "Ge": 0.01, "Pm": 0.0}, "threshold_shift_V": -0.488, "largest_force_left_eV_per_angstrom": 0.084, "dopants": {"Ge": {"effective_coordination_number": 4.38, "oxygen_bond_angstrom": 1.792, "share_of_its_oxygens_on_Si": 0.0, "share_of_its_oxygens_on_Hf": 0.78}, "Pm": {"effective_coordination_number": 5.49, "oxygen_bond_angstrom": 2.395, "share_of_its_oxygens_on_Si": 0.45, "share_of_its_oxygens_on_Hf": 0.4}}, "Si_O_Si_bridges": 45, "oxygens_on_one_Si": 6, "O_O_bonds": 0}, "structure_from_the_learned_potentials": {"cell_angstrom": [10.5, 10.5, 30.0], "elements": "Si Si O O Si O Si O Si Si O O O O O O Si O O Si O O Si O O O O O Si O O O O Si O O Si Si O O Si O Si Si O O Si Si O O O O O O Si O O O O O O O Si O O Si O Si Si O O Si O O O O O O Hf O Hf O O O Hf O O O O O O O Hf O O Hf O O O Hf O Hf Hf Hf Hf O Hf O Hf Hf O Hf O O O O O Hf O O Hf Hf O O Hf Hf O O O O O O O O O Hf Hf O O O Hf O Hf Hf O O Ge O O O O Pm Ge O O Ge O Pm Pm O Pm O Ge O O O", "tags": "0101000011100001110111100100111111100110000111000101011000111001111011102221111221112111112212221111212212212112212121122121211112111222112111121111111111111111111111", "positions_angstrom": [[4.026, 0.804, 6.431], [7.516, 3.249, 12.471], [7.85, 9.579, 5.585], [8.208, 5.935, 10.16], [6.425, 9.243, 6.343], [7.815, 1.216, 8.799], [9.622, 6.257, 6.26], [5.628, 2.714, 9.078], [4.904, 7.852, 11.104], [2.206, 1.752, 11.455], [9.98, 5.28, 12.223], [0.784, 2.546, 5.74], [5.471, 4.987, 5.791], [0.204, 5.222, 5.56], [9.85, 6.064, 7.879], [6.164, 7.584, 10.107], [6.769, 1.906, 9.904], [1.897, 9.735, 9.611], [6.724, 6.075, 7.852], [6.751, 6.213, 9.463], [0.188, 4.3, 10.035], [3.703, 3.826, 10.617], [0.737, 4.462, 11.553], [9.876, 7.841, 5.913], [8.093, 5.905, 5.751], [4.483, 9.409, 11.23], [2.8, 4.302, 5.679], [1.184, 4.244, 7.753], [8.558, 5.973, 11.766], [6.062, 0.882, 10.953], [1.34, 6.506, 9.438], [2.141, 1.796, 9.823], [6.117, 2.949, 13.221], [4.684, 3.986, 9.382], [5.749, 5.072, 10.044], [3.598, 0.368, 7.964], [8.024, 10.09, 8.708], [2.206, 6.801, 10.772], [5.063, 7.169, 12.578], [4.524, 2.376, 6.275], [1.084, 0.961, 6.043], [5.212, 10.276, 5.959], [9.383, 9.387, 6.155], [8.762, 9.088, 11.595], [8.796, 2.413, 13.035], [3.713, 1.464, 12.009], [1.238, 4.073, 6.141], [2.177, 0.593, 8.753], [4.113, 4.438, 7.932], [5.286, 10.437, 13.502], [6.049, 7.687, 5.944], [3.751, 6.939, 10.367], [2.629, 0.649, 5.562], [8.0, 9.497, 10.217], [8.927, 0.937, 13.78], [6.734, 9.429, 7.945], [9.28, 9.691, 7.76], [1.032, 0.646, 7.631], [7.556, 2.953, 10.861], [1.356, 3.032, 12.061], [1.93, 8.127, 11.673], [10.432, 10.447, 5.462], [4.257, 4.004, 6.374], [8.548, 10.248, 12.722], [7.511, 4.943, 12.528], [1.281, 9.498, 11.083], [10.253, 9.096, 11.04], [0.467, 5.274, 8.773], [4.923, 0.316, 11.978], [8.394, 7.564, 12.129], [1.444, 0.365, 11.939], [6.55, 6.152, 6.258], [5.522, 9.818, 23.726], [7.988, 8.399, 22.384], [2.972, 9.942, 23.84], [6.65, 10.151, 20.056], [6.837, 6.935, 20.418], [0.144, 1.29, 21.796], [0.026, 5.134, 16.52], [10.495, 9.97, 23.883], [9.824, 1.395, 23.53], [4.126, 9.743, 19.407], [7.06, 8.274, 15.046], [6.897, 5.217, 18.652], [9.591, 4.733, 23.397], [9.175, 6.385, 15.742], [10.402, 0.828, 14.532], [0.894, 1.386, 17.783], [4.776, 5.486, 14.91], [0.237, 8.269, 21.782], [3.083, 6.599, 23.767], [8.012, 4.547, 22.213], [5.226, 1.118, 19.302], [0.587, 3.058, 23.676], [8.457, 6.425, 23.858], [6.743, 10.003, 22.157], [0.993, 3.308, 16.141], [6.294, 3.45, 16.596], [5.452, 4.85, 21.678], [2.632, 6.534, 18.171], [5.552, 1.343, 21.921], [5.167, 4.55, 19.666], [4.227, 8.281, 23.278], [1.917, 3.054, 22.151], [9.977, 1.861, 16.273], [2.74, 8.308, 21.864], [1.628, 10.005, 22.233], [3.351, 9.679, 15.919], [4.279, 1.095, 23.53], [10.431, 1.364, 19.64], [1.727, 8.73, 18.075], [9.649, 8.074, 23.435], [0.397, 6.485, 23.739], [5.324, 8.456, 21.61], [2.817, 4.846, 21.923], [3.948, 2.966, 19.319], [5.804, 1.785, 24.538], [2.478, 2.791, 17.72], [4.166, 6.392, 19.736], [8.674, 3.005, 24.239], [6.953, 6.373, 22.34], [0.064, 4.716, 19.812], [8.062, 0.915, 22.809], [0.385, 4.764, 21.83], [4.346, 4.982, 23.432], [7.967, 9.805, 18.239], [1.44, 4.703, 18.214], [9.232, 6.156, 20.462], [6.861, 8.033, 18.211], [3.503, 3.059, 23.601], [3.548, 0.974, 17.853], [9.298, 3.127, 19.664], [3.745, 2.943, 16.03], [5.575, 6.811, 23.714], [2.757, 1.19, 22.009], [1.71, 6.509, 22.169], [7.9, 3.481, 18.089], [1.383, 6.678, 19.899], [6.035, 4.338, 24.218], [6.458, 2.777, 19.398], [5.316, 8.073, 19.548], [1.338, 2.914, 20.097], [0.318, 8.528, 19.686], [6.864, 2.852, 23.299], [8.783, 1.386, 17.903], [9.238, 7.912, 18.597], [3.337, 9.637, 17.752], [6.215, 0.411, 17.642], [7.99, 1.09, 15.096], [9.327, 5.225, 18.166], [10.042, 8.377, 14.196], [4.687, 4.762, 12.506], [8.097, 6.602, 19.127], [4.141, 7.923, 17.625], [9.176, 9.358, 16.532], [4.824, 4.342, 16.224], [8.996, 3.56, 16.317], [4.966, 7.974, 14.901], [0.992, 9.122, 15.614], [9.368, 10.107, 19.701], [5.674, 1.292, 15.44], [1.986, 5.522, 11.783], [8.744, 8.027, 15.323], [1.311, 10.216, 20.21], [4.062, 5.02, 17.67], [1.507, 6.605, 16.432]]}, "structure_after_r2SCAN": {"cell_angstrom": [10.5, 10.5, 30.0], "elements": "Si Si O O Si O Si O Si Si O O O O O O Si O O Si O O Si O O O O O Si O O O O Si O O Si Si O O Si O Si Si O O Si Si O O O O O O Si O O O O O O O Si O O Si O Si Si O O Si O O O O O O Hf O Hf O O O Hf O O O O O O O Hf O O Hf O O O Hf O Hf Hf Hf Hf O Hf O Hf Hf O Hf O O O O O Hf O O Hf Hf O O Hf Hf O O O O O O O O O Hf Hf O O O Hf O Hf Hf O O Ge O O O O Pm Ge O O Ge O Pm Pm O Pm O Ge O O O", "tags": "0101000011100001110111100100111111100110000111000101011000111001111011102221111221112111112212221111212212212112212121122121211112111222112111121111111111111111111111", "positions_angstrom": [[4.026, 0.804, 6.431], [7.485, 3.346, 12.375], [7.85, 9.579, 5.585], [8.226, 5.947, 10.118], [6.425, 9.243, 6.343], [7.815, 1.216, 8.799], [9.622, 6.257, 6.26], [5.628, 2.714, 9.078], [4.884, 7.939, 10.942], [2.212, 1.759, 11.436], [10.003, 5.292, 12.189], [0.784, 2.546, 5.74], [5.471, 4.987, 5.791], [0.204, 5.222, 5.56], [9.85, 6.064, 7.879], [6.157, 7.616, 9.995], [6.796, 1.939, 9.877], [1.948, 9.727, 9.59], [6.724, 6.075, 7.852], [6.767, 6.227, 9.444], [0.203, 4.291, 10.026], [3.713, 3.855, 10.62], [0.766, 4.466, 11.536], [9.876, 7.841, 5.913], [8.093, 5.905, 5.751], [4.469, 9.496, 11.021], [2.8, 4.302, 5.679], [1.184, 4.244, 7.753], [8.595, 6.004, 11.718], [6.121, 0.93, 10.945], [1.309, 6.52, 9.435], [2.123, 1.807, 9.807], [6.054, 3.074, 13.084], [4.687, 3.988, 9.382], [5.747, 5.1, 10.04], [3.598, 0.368, 7.964], [8.024, 10.09, 8.708], [2.205, 6.82, 10.744], [5.058, 7.318, 12.424], [4.524, 2.376, 6.275], [1.084, 0.961, 6.043], [5.212, 10.276, 5.959], [9.383, 9.387, 6.155], [8.823, 9.098, 11.516], [8.762, 2.524, 12.93], [3.724, 1.462, 11.955], [1.238, 4.073, 6.141], [2.177, 0.593, 8.753], [4.113, 4.438, 7.932], [5.309, 10.402, 13.363], [6.049, 7.687, 5.944], [3.727, 6.987, 10.262], [2.629, 0.649, 5.562], [7.982, 9.452, 10.174], [8.855, 1.004, 13.592], [6.734, 9.429, 7.945], [9.28, 9.691, 7.76], [1.032, 0.646, 7.631], [7.57, 3.042, 10.773], [1.362, 3.032, 12.054], [1.937, 8.139, 11.658], [10.432, 10.447, 5.462], [4.257, 4.004, 6.374], [8.54, 10.34, 12.516], [7.497, 5.025, 12.461], [1.294, 9.5, 11.042], [10.274, 9.12, 10.857], [0.467, 5.274, 8.773], [4.928, 0.332, 11.863], [8.44, 7.585, 12.051], [1.464, 0.357, 11.912], [6.55, 6.152, 6.258], [5.699, 10.102, 23.159], [8.165, 8.683, 21.816], [3.15, 10.226, 23.272], [6.808, 10.436, 19.514], [7.061, 7.253, 19.804], [0.316, 1.613, 21.225], [0.234, 5.41, 15.976], [10.672, 10.254, 23.315], [10.001, 1.679, 22.962], [4.263, 10.027, 18.9], [7.269, 8.408, 14.555], [7.135, 5.491, 18.102], [9.768, 5.017, 22.829], [9.355, 6.551, 15.168], [10.386, 0.953, 14.222], [1.106, 1.65, 17.286], [4.931, 5.794, 14.548], [0.412, 8.548, 21.223], [3.261, 6.883, 23.2], [8.189, 4.831, 21.645], [5.398, 1.427, 18.85], [0.765, 3.342, 23.109], [8.634, 6.709, 23.29], [6.921, 10.287, 21.589], [1.213, 3.59, 15.608], [6.466, 3.682, 16.134], [5.64, 5.164, 21.121], [2.815, 6.822, 17.682], [5.729, 1.627, 21.353], [5.364, 4.86, 19.119], [4.404, 8.566, 22.71], [2.094, 3.338, 21.583], [10.253, 2.179, 15.804], [2.917, 8.592, 21.296], [1.806, 10.289, 21.666], [3.432, 10.002, 15.457], [4.456, 1.379, 22.963], [10.561, 1.61, 19.094], [1.818, 9.029, 17.567], [9.826, 8.358, 22.867], [0.574, 6.769, 23.171], [5.535, 8.711, 21.062], [2.994, 5.131, 21.355], [4.133, 3.285, 18.848], [5.982, 2.07, 23.971], [2.647, 3.061, 17.31], [4.339, 6.715, 19.217], [8.852, 3.289, 23.671], [7.13, 6.658, 21.772], [0.311, 4.952, 19.268], [8.24, 1.199, 22.241], [0.593, 4.997, 21.279], [4.524, 5.266, 22.864], [8.073, 10.108, 17.598], [1.68, 4.996, 17.664], [9.488, 6.397, 20.02], [6.793, 8.595, 17.471], [3.68, 3.343, 23.034], [3.724, 1.277, 17.372], [9.497, 3.411, 19.148], [3.906, 3.246, 15.578], [5.753, 7.095, 23.147], [2.934, 1.474, 21.442], [1.888, 6.793, 21.602], [8.083, 3.704, 17.552], [1.54, 6.953, 19.355], [6.212, 4.622, 23.651], [6.639, 3.092, 18.914], [5.507, 8.4, 18.971], [1.552, 3.171, 19.481], [0.396, 8.792, 19.14], [7.041, 3.136, 22.731], [9.01, 1.688, 17.391], [9.228, 8.148, 18.114], [3.43, 9.945, 17.277], [6.361, 0.851, 17.175], [7.854, 1.086, 14.834], [9.574, 5.501, 17.667], [10.24, 8.592, 13.688], [4.78, 4.964, 12.349], [8.373, 6.721, 18.688], [4.227, 8.22, 17.079], [9.418, 9.492, 16.049], [5.024, 4.6, 15.79], [9.192, 3.827, 15.811], [5.168, 8.251, 14.628], [1.152, 9.282, 15.188], [9.506, 10.361, 19.093], [5.61, 1.529, 15.09], [2.015, 5.536, 11.753], [8.94, 8.208, 14.81], [1.422, 10.472, 19.667], [4.314, 5.342, 17.216], [1.649, 6.943, 15.913]]}, "notes_on_the_results": {"known_limit": "Where our DFT code holds a lanthanide's 4f shell in the core, it uses pslibrary's PAW files with an added f projector. That projector was set by agreement with VASP, so a repeat in VASP isn't wholly independent. "}, "run_times": ["melt and quench of 2 cells with the learned potential PET-MAD, 64 runs (166 atoms): 2,229 to 7,440 s each on 4 vCPUs (AMD EPYC, Intel Xeon).", "r²SCAN relaxation in our DFT code, 127 runs (166 atoms): 146 to 2,264 s each on 16 vCPUs (AMD EPYC, Intel Xeon).", "HSE06 single point in our DFT code, 4 runs (166 atoms): 524 to 1,050 s each on 16 vCPUs (AMD EPYC, Intel Xeon)."]}